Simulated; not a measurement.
{"formula": "HgMn(SeO4)2", "space_group": "C2/m", "property": "magnetocrystalline anisotropy and orbital moments", "method": {"name": "r²SCAN with spin–orbit coupling, in the projected form, by second variation", "program": "dft", "known_error": "On insulators with first-row d³ or high-spin d⁵ ions in our tests, it missed the measured anisotropy by up to 0.35 meV per magnetic atom. On eight of those in the DFT code, second variation missed by up to 0.13 meV, which was half of that crystal's measured value, and gave the wrong sign for one with a tiny anisotropy. r²SCAN has no unique form for spins that can tilt. On 60 random magnets with small cells, in the DFT code but with older PAW data and coarser k-meshes, the spin–orbit part in its multicollinear form, which we trust less, differed from the projected form's by a median of 21%, and had the other sign for 6. In the projected form, second variation came within 10% of self-consistent runs for 56 of the 58 of those that had both."}, "notes": ["In the calculated order, spins are opposed in half of the Mn–Mn pairs at 5.11 Å and in all at 5.68 Å. The real crystal's pattern can be another.", "Spin–orbit coupling is added to the collinear state by second variation. In r²SCAN the spin moments within atomic spheres are Mn ±4.15 μB. This calculation leaves out the U, so its moments and gap differ from the ground state's. Without spin–orbit coupling, and on a rough k-mesh, the gap is about 0.8 eV.", "With so heavy an element, second variation can be a third off a self-consistent result.", "The anisotropy is for 0 K, and includes the dipolar energy.", "The remaining notes are on the crystal's structure and ground state.", "In our tests on oxides of divalent Mn or Ni, the gap in r²SCAN with a U was mostly too narrow, by up to 1.8 eV.", "r²SCAN+U can choose the wrong magnetic order, or give one to a crystal that really has none."], "caution": "Some of these results are doubtful; see the notes after them.", "structure": {"cell": {"a": 8.493, "b": 5.676, "c": 7.247, "beta": 93.86}, "sites": [["Hg", "2a", 0, 0, 0], ["Mn", "2c", 0, 0, 0.5], ["Se", "4i", 0.3494, 0, 0.2673], ["O", "4i", 0.2379, 0, 0.4408], ["O", "4i", 0.2533, 0, 0.0601], ["O", "8j", 0.0369, 0.2623, 0.7229]], "relaxed_in": "r²SCAN+U (U = 1.7 eV on Mn)", "starting_structure": "a calculated one from the Alexandria database"}, "values": {"anisotropy_constant_MJ_per_m3": 0.05, "anisotropy_energy_meV_per_magnetic_atom": 0.055, "easy_axis": "[2 −1 −3]", "hard_axis": "[0.48 1 0.26]", "direction_is_clear_of_the_known_error": false}, "ground_state": {"method": "r²SCAN+U", "program": "dft", "energy_above_hull_meV_per_atom": 28, "magnetic_order": "antiferromagnetic"}, "notes_on_the_results": {"notes": ["The easiest direction comes out as [2 −1 −3]. Spins along [−0.67 1 −0.81] cost 0.055 meV per magnetic atom more, and along [0.48 1 0.26], the hardest, 0.100. The barrier between the first two is K = 0.050 MJ/m³. In our tests on insulators semilocal functionals have missed by as much as this K, so which direction is easiest is in some doubt. The order has less symmetry than the crystal, and this is for the domain whose spins are reversed by the shortest step along [110] and kept by that along [1 −1 0].", "In meV per magnetic atom, the energy along [−0.67 1 −0.81] less that along [2 −1 −3] is made of +0.055 from spin–orbit coupling in second variation and −0.001 from the dipolar fields between the atoms (without a sample's shape). Half the change in each element's spin–orbit energy is Hg +0.001, Mn +0.028, Se +0.024, O +0.003. That splits what two elements cause together equally between them, and would add up to the first part if second order were exact.", "Orbital moments projected on orthogonalised (Löwdin) atomic orbitals are all under 0.002 μB.", "The dipolar part is summed over the spin density of the run without spin–orbit coupling. It leaves out each atom's field on itself, taking an atom to be all the points that lie nearest to it. With touching spheres as the atoms, it would be −0.007 meV per magnetic atom, in place of −0.001.", "In its projected form, r²SCAN sees the spin density only along the direction that is being tested, so a tilt of the spins away from that direction has no exchange field.", "The finest k-mesh has 384 points, with a smearing of 0.05 eV. The directions are compared by their free energies at that smearing. The PAW data and the cutoff, of 594 eV, are the defaults of the DFT code."]}, "run_times": {"this_property": ["r²SCAN single point, 2 runs (24 atoms, spin-polarised): 15 s (30 k-points) and 19 s (48 k-points) on 8 vCPUs (Intel Xeon).", "NumPy and SciPy, dipolar sum over the spin density: 10 s on 8 vCPUs (Intel Xeon).", "r²SCAN single point with force-theorem magnetic anisotropy, continued from the converged state, 2 runs (24 atoms, 48 k-points, spin-polarised): 83 s and 5.3 min (384-point k-mesh for the non-self-consistent bands) on 8 vCPUs (Intel Xeon).", "Together these used 60 vCPU-minutes."]}}